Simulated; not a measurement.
{"formula": "MnFe2Rh", "space_group": "I-4m2", "property": "Bader charges", "method": {"name": "r²SCAN, with Bader's analysis of the density", "program": "our DFT code", "known_error": "In our tests on over 100 crystals, our DFT code's and VASP's mean charges of an element differed by 0.01 e in the median, and by about 0.3 e at most, in perchlorates, where our DFT code's match a calculation with all the electrons."}, "notes": ["A Bader charge is not an oxidation state: in a salt it's usually smaller, and in an alloy it also counts how the atoms share the space.", "Our own script averages the atoms' charges, and gives any maximum of the density on a bond between two like atoms of a non-metal or metalloid to those atoms.", "Electrons between the atoms, as in an electride, count as an atom's unless the density has a maximum there.", "The remaining notes are on the crystal's structure and ground state.", "r²SCAN puts the magnetic metals Cr, Fe and Co too low in energy beside many of their compounds, so one that has been made can seem unstable, most of all where that element is among its competing phases.", "r²SCAN can give a metal moments that are too large, or that the real one lacks, and can choose the wrong order."], "values": {"mean_charges_e": {"Mn": 0.59, "Fe": 0.2, "Rh": -0.99}, "mean_basin_volumes_Å3": {"Mn": 10.9, "Fe": 11.8, "Rh": 17.3}}, "structure": {"cell": {"a": 3.78, "c": 7.237}, "sites": [["Mn", "2a", 0, 0, 0], ["Fe", "2b", 0, 0, 0.5], ["Fe", "2c", 0, 0.5, 0.25], ["Rh", "2d", 0, 0.5, 0.75]], "relaxed_in": "r²SCAN", "starting_structure": "a calculated one from the Alexandria database"}, "ground_state": {"method": "r²SCAN", "program": "our DFT code", "energy_above_hull_meV_per_atom": 157, "magnetic_order": "ferrimagnetic"}, "run_times": {"this_property": ["Our DFT code, r²SCAN single point with Bader charges (4 atoms, 3,888 k-points, spin-polarised): 3.3 min on 4 vCPUs (Intel Xeon)."]}}